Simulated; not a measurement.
{"formula": "MnRh2O4", "space_group": "Fd-3m", "property": "electric field gradients and quadrupole couplings", "method": {"name": "r²SCAN+U (U = 1.7 eV on Mn)", "program": "dft", "known_error": "In our tests on 74 crystals, none a known magnet or with a U, 83 quadrupole couplings lay typically 10% from the measured ones, but small ones can be far off, and in four salts with nearly degenerate d orbitals Fe's Mössbauer splittings were mostly 1.6 to 3 times too large."}, "notes": ["The gradients are for atoms at rest. Vzz is the tensor's principal value of largest size. A coupling is the size of eQVzz/h, for the isotope's tabulated quadrupole moment Q (Stone, IAEA, INDC(NDS)-0833, 2021).", "The gradients are those of the magnetic state, whose order, uneven filling of the orbitals or slight distortion can give a site a gradient or an asymmetry that the structure's symmetry forbids. Where it makes a site's atoms differ, the largest is given. An NQR line leaves out the hyperfine field of that order, which would split it.", "The remaining notes are on the crystal's structure and ground state.", "In our tests on oxides, the gap in r²SCAN with a U missed measured ones by 0.5 eV on average, and was about as often too wide as too narrow.", "r²SCAN+U can choose the wrong magnetic order, or give one to a crystal that really has none."], "values": {"sites": {"Mn": {"Vzz_1e21_V_per_m2": 0.0}, "Rh": {"Vzz_1e21_V_per_m2": -2.21, "asymmetry": 0.0}, "O": {"Vzz_1e21_V_per_m2": -1.42, "asymmetry": 0.0, "Vzz_axis": "along ⟨111⟩ (towards a neighbouring Mn)", "isotope": "17O", "quadrupole_coupling_size_MHz": 0.88, "highest_NQR_line_MHz": 0.264}}}, "structure": {"origin_choice": 2, "cell": {"a": 8.634}, "sites": [["Mn", "8a", 0.125, 0.125, 0.125], ["Rh", "16d", 0.5, 0.5, 0.5], ["O", "32e", 0.2627, 0.2627, 0.2627]], "relaxed_in": "r²SCAN+U (U = 1.7 eV on Mn)", "starting_structure": "a calculated one from the Materials Project"}, "ground_state": {"method": "r²SCAN+U", "program": "dft", "energy_above_hull_meV_per_atom": 0, "magnetic_order": "antiferromagnetic"}, "notes_on_the_results": {"notes": ["Among the atoms of O, Vzz lies along 4 different directions.", "By Löwdin's projections, O's p orbital along the axis of Vzz holds 1.70 electrons, and the two across it 1.65 each on average. These counts move charge from anions to cations, so they compare only between sites with like neighbours, and to about 0.03 electron. In our tests an imbalance of under 0.2 electron followed the gradient poorly."]}, "run_times": {"this_property": ["r²SCAN+U single point with electric field gradients (14 atoms, 6×6×6 k-mesh, spin-polarised): 30 s on 4 vCPUs (AMD EPYC).", "r²SCAN+U single point (14 atoms, 6×6×6 k-mesh, spin-polarised): 30 s on 4 vCPUs (AMD EPYC).", "Together these used 4.0 vCPU-minutes."]}}